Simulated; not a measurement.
{"formula": "Nd10S19", "space_group": "P4_2/n", "property": "point defect", "of": {"defect": "Br on S's site", "site": ["S", "2a", 0.25, 0.25, 0.25]}, "method": {"name": "HSE06 supercell at one k-point, with the atoms held where r²SCAN left them after a search in PBEsol, and corrected for its size", "program": "VASP 6.6.1, with our DFT code for the band gap and the permittivities, and pydefect 0.10.1 for the correction"}, "notes": ["Only the nearest neighbours are listed, so longer bonds may be left out.", "A shallow level's depth isn't the hybrid's own, since the model takes its mass and permittivity from the study in r²SCAN.", "The remaining notes are on the crystal's structure and ground state.", "Nd is calculated as trivalent, with its 4f electrons held in the core, so their moment and levels are left out. Its PAW file is pslibrary's, regenerated with an added f projector that was set by agreement with VASP."], "caution": "Some of these results are doubtful; see the notes after them.", "structure": {"origin_choice": 2, "cell": {"a": 8.967, "c": 16.221}, "sites": [["Nd", "4e", 0.75, 0.25, 0.1142], ["Nd", "8g", 0.0408, 0.1517, 0.3774], ["Nd", "8g", 0.0557, 0.1455, 0.8973], ["S", "2a", 0.25, 0.25, 0.25], ["S", "4e", 0.75, 0.25, 0.4342], ["S", "8g", 0.0298, 0.6978, 0.2509], ["S", "8g", 0.049, 0.1517, 0.0737], ["S", "8g", 0.0532, 0.1482, 0.5619], ["S", "8g", 0.0779, 0.612, 0.7501]], "relaxed_in": "r²SCAN", "starting_structure": "a calculated one from the Materials Project"}, "values": {"host_band_gap_eV": 1.19, "stable_charges": [1, 0], "transition_levels": [{"charges": "+1/0", "above_valence_band_eV": 1.17, "below_conduction_band_eV": 0.02, "kind": "shallow donor"}]}, "ground_state": {"method": "r²SCAN", "program": "our DFT code", "energy_above_hull_meV_per_atom": 0, "magnetic_order_without_4f_moments": "none"}, "notes_on_the_results": {"notes": ["Charges from +1 to −1 were calculated, in a supercell of 116 atoms whose images lie 12.7 Å apart. There, at one mean-value k-point, away from Γ, VASP relaxed twelve defect structures with PBEsol, and then, with r²SCAN, the best at each charge that the defect held. A relaxation stops, often at its first step in the second functional, once it is predicted to gain under 4 meV more in the first or 8 meV in the second, and that gain is counted. One that runs out of steps may have up to 50 meV left. The size correction (after Kumagai and Oba) uses a static permittivity of 15.8 to 18.9 by axis. Of three sites it is on the one that is lowest at a charge of +1, by 0.27 and 0.34 eV in PBEsol. Its other charges were started only there, and on another site its levels may differ. Of the six sites that S has, only three were calculated.", "VASP then ran HSE06 on two of the defect's structures and on the perfect cell, with the atoms held. Those are the states that were stable in r²SCAN or might become so, and the hybrid hasn't tested any other charge. The valence-band top is the perfect cell's highest level, moved by r²SCAN's step from its k-point to the true top, and the gap of 1.2 eV is HSE06's by our DFT code. The 4f electrons of Nd are held in the core, so any band edge, level or trapping that they would bring is left out.", "As the Fermi level rises through the gap, the defect's charge goes from +1 to 0. (+1/0) is shallow: no deeper state of its electron was found, and a hydrogen-like model with a calculated band mass of 0.4 free-electron masses binds it by roughly 0.017 eV. No negative state was found to be stable in the gap.", "Counting from the valence-band top, the study from r²SCAN's energies, in the same gap, has (+1/0) shallow, about 0.017 eV from the conduction-band bottom by a hydrogen-like model.", "At a charge of +1, it has 4 Nd at 3.07 Å and 8 S at 3.23 to 3.47 Å, where S had 4 Nd at 2.93 Å and 8 S at 3.19 to 3.49 Å.", "In HSE06 some of the charge is in a band at a charge of 0, so that state is left out.", "At a charge of −1 the extra electrons spread widely from each of the search's usual starting structures that settled in PBEsol, whose conduction band lies too low. So four distorted starting structures were relaxed again at a k-point where that band lies 0.86 eV higher. None gave a settled structure with those electrons localised in the gap. A DX centre isn't ruled out.", "These further numbers aren't settled. A state at a charge of 0 isn't counted, since some of the charge is in a band. If it is counted, then by HSE06's own states, at +1 and 0, (+1/0) lies 0.12 eV inside the conduction band. The energy of so spread an electron depends on the cell. At its one k-point, the perfect crystal's lowest empty level lies 0.30 eV above the conduction-band bottom, and the electron gains up to 0.05 eV by exchange with itself.", "The remaining notes are on the crystal's structure and ground state.", "At its size, the gap in r²SCAN is typically 20 to 40% too narrow, by our tests, and can be under half the real one."], "on_the_method": {"known_error": "Twenty donors' levels were 0.13 eV from measured ones on average, but the eight deeper than 0.1 eV were 0.3 off and the worst 1.2."}}, "run_times": {"this_property": ["Our DFT code, r²SCAN single point (58 atoms, 8 k-points): 35 s on 4 vCPUs (AMD EPYC).", "Our DFT code, HSE06 single point (58 atoms, 4 k-points): 3.5 min on 32 vCPUs (AMD EPYC).", "Our DFT code, r²SCAN single point with band energies (58 atoms, 18 k-points, bands at 4 k-points): 19 s on 16 vCPUs (AMD EPYC).", "Our DFT code, r²SCAN DFPT Γ-point phonons, permittivity and Born charges with their ground state (58 atoms, 36 k-points, 144-point k-mesh for the field's response in a reduced basis): 18 min on one H100 GPU.", "pydefect, finite-size charge corrections, 12 runs: 2 to 3 s each on 4 vCPUs, summing to 28 s.", "Its runs, timed or not, include those on the perfect crystal, and the semilocal search for the defect's structures."]}}